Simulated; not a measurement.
{"formula": "SrPdAg3", "space_group": "P2_1/m", "property": "orbital make-up of the electronic states", "method": {"name": "r²SCAN, with Löwdin's projections of the states", "program": "our DFT code", "known_error": "In our tests on 61 crystals, our DFT code and VASP agreed within 0.05 eV on a centre and 1 point on a share nine times in ten, but another choice of orbitals often changes a share by 10 to 60% of itself, and typically moves a centre by 0.1 eV, or by 0.3 for an early metal's d and 0.7 for a metal's p."}, "notes": ["Our DFT code projects the states on free atoms' orbitals, made orthogonal by Löwdin's method, and our own script averages over energy, so counts and shares are approximate.", "A shell's centre is the mean energy of the middle 80% of its filled states, over all its element's atoms, and its marks are the means around their 10% and 90% points. Its count includes its share of the bonds, so a formally empty shell has one too.", "Energies are from the Fermi level, and states are counted down to −12 eV. A shell may have gaps between its marks, so its centre is a mean and needn't be a level. Weight in a distant band can pull a mark far out, and the centre too.", "Densities of states are of both spins, and are converged to about 5%, except beside narrow peaks and in dips. Those at the Fermi level are averaged over about 0.1 eV, so beside a steep edge they take in its tail.", "The empty d shell of Sr is projected on for the shares, and not for the counts.", "The d shell of Sr is wide enough to take in part of the neighbours' states, so its weight at the Fermi level can be too high."], "caution": "Some of these results are doubtful; see the notes after them.", "structure": {"cell": {"a": 5.52, "b": 5.658, "c": 7.249, "beta": 110.79}, "sites": [["Sr", "2e", 0.2086, 0.25, 0.1516], ["Pd", "2e", 0.6108, 0.25, 0.9698], ["Ag", "2e", 0.6743, 0.25, 0.6128], ["Ag", "4f", 0.2114, 0.0077, 0.6775]], "relaxed_in": "r²SCAN", "starting_structure": "a calculated one from the Alexandria database"}, "values": {"filled_shells": {"Pd 4d": {"electrons_per_atom": 9.6, "centre_eV": -2.42, "lower_mark_eV": -4.2, "upper_mark_eV": -1.6}, "Ag 4d": {"electrons_per_atom": 9.9, "centre_eV": -4.73, "lower_mark_eV": -5.7, "upper_mark_eV": -3.5}}, "states_at_the_fermi_level_per_eV_per_atom": 0.3, "mean_states_per_eV_per_atom_in_ranges_from_the_fermi_level": {"−1.5 to 0 eV": 0.33, "−0.3 to 0 eV": 0.29, "0 to 0.3 eV": 0.3, "0 to 1.5 eV": 0.39}, "shares_at_the_fermi_level_percent": {"Sr 4d": 25, "Pd 4d": 10, "Ag 4d": 7, "the rest": 58}, "states_at_the_fermi_level_per_eV_per_atom_of_its_element": {"Sr 4d": 0.38, "Pd 4d": 0.15, "Ag 4d": 0.035}}, "ground_state": {"method": "r²SCAN", "program": "our DFT code", "energy_above_hull_meV_per_atom": 68, "magnetic_order": "none"}, "notes_on_the_results": {"notes": ["Within 1.5 eV of the Fermi level the density of states, per eV and atom and averaged over about 0.1 eV, is highest (0.58) at the lower end of that range. Within 1.5 eV of the Fermi level it is lowest (0.27) at −0.30 eV.", "The rest of the states lies in shells that aren't named, such as most elements' outer s, or in no orbital, as between the atoms. At the Fermi level it is so large that the named shells are a poor description. Most metals' empty p shells aren't projected on, so their neighbours' counts and shares take in part of that weight."]}, "run_times": {"this_property": ["Our DFT code, r²SCAN single point with density of states, 2 runs (10 atoms, 294 k-points, 1,560-point k-mesh for the density of states): 33 to 35 s each on 16 vCPUs (AMD EPYC).", "Of these, the runs added for the analysis of the shells (methods run: r²SCAN) used 8.8 vCPU-minutes.", "Of these, the runs added for the analysis of the Fermi level (methods run: r²SCAN) used 9.3 vCPU-minutes.", "A calculation may also rest on runs that weren't added for it."]}}